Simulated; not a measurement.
{"formula": "Cs2MnP2O7", "space_group": "Pnma", "property": "electric field gradients and quadrupole couplings", "method": {"name": "r²SCAN+U (U = 1.7 eV on Mn)", "program": "dft", "known_error": "In our tests on 74 crystals, none a known magnet or with a U, 83 quadrupole couplings lay typically 10% from the measured ones, but small ones can be far off, and in four salts with nearly degenerate d orbitals Fe's Mössbauer splittings were mostly 1.6 to 3 times too large."}, "notes": ["The gradients are for atoms at rest. Vzz is the tensor's principal value of largest size. A coupling is the size of eQVzz/h, for the isotope's tabulated quadrupole moment Q (Stone, IAEA, INDC(NDS)-0833, 2021). A site's number counts its element's sites in the structure's order.", "The gradients are those of the magnetic state, whose order, uneven filling of the orbitals or slight distortion can give a site a gradient or an asymmetry that the structure's symmetry forbids. Where it makes a site's atoms differ, the largest is given. An NQR line leaves out the hyperfine field of that order, which would split it.", "The remaining notes are on the crystal's structure and ground state.", "In our tests on oxides of divalent Mn or Ni, the gap in r²SCAN with a U was mostly too narrow, by up to 1.8 eV.", "r²SCAN+U can choose the wrong magnetic order, or give one to a crystal that really has none."], "structure": {"cell": {"a": 16.363, "b": 5.412, "c": 9.879}, "sites": [["Cs", "4c", 0.0801, 0.25, 0.1531], ["Cs", "4c", 0.3867, 0.25, 0.0275], ["Mn", "4c", 0.3134, 0.25, 0.3896], ["P", "4c", 0.0847, 0.25, 0.7727], ["P", "4c", 0.2593, 0.25, 0.7267], ["O", "4c", 0.0141, 0.25, 0.6754], ["O", "4c", 0.1656, 0.25, 0.6719], ["O", "4c", 0.3102, 0.25, 0.5983], ["O", "8d", 0.0922, 0.0157, 0.8571], ["O", "8d", 0.229, 0.5164, 0.3102]], "relaxed_in": "r²SCAN+U (U = 1.7 eV on Mn)", "starting_structure": "a calculated one from the Materials Cloud three-dimensional crystals database, as copied in the data set Massive Atomic Diversity"}, "values": {"sites": {"Cs1": {"Vzz_1e21_V_per_m2": 6.78, "asymmetry": 0.74, "isotope": "133Cs", "quadrupole_coupling_size_MHz": 0.562, "highest_NQR_line_MHz": 0.113}, "Cs2": {"Vzz_1e21_V_per_m2": -1.86, "asymmetry": 0.74, "isotope": "133Cs", "quadrupole_coupling_size_MHz": 0.154, "highest_NQR_line_MHz": 0.031}, "Mn": {"Vzz_1e21_V_per_m2": 2.75, "asymmetry": 0.35, "Vzz_axis": "at 22° to its shortest bond (to O)", "isotope": "55Mn", "quadrupole_coupling_size_MHz": 22.0, "highest_NQR_line_MHz": 6.44}, "P1": {"Vzz_1e21_V_per_m2": 7.33, "asymmetry": 0.27}, "P2": {"Vzz_1e21_V_per_m2": 5.74, "asymmetry": 0.01}, "O1": {"Vzz_1e21_V_per_m2": 7.48, "asymmetry": 0.14, "isotope": "17O", "quadrupole_coupling_size_MHz": 4.63, "highest_NQR_line_MHz": 1.38}, "O2": {"Vzz_1e21_V_per_m2": 11.4, "asymmetry": 0.61, "isotope": "17O", "quadrupole_coupling_size_MHz": 7.06, "highest_NQR_line_MHz": 1.99}, "O3": {"Vzz_1e21_V_per_m2": 9.17, "asymmetry": 0.2, "isotope": "17O", "quadrupole_coupling_size_MHz": 5.67, "highest_NQR_line_MHz": 1.69}, "O4": {"Vzz_1e21_V_per_m2": 8.51, "asymmetry": 0.3, "isotope": "17O", "quadrupole_coupling_size_MHz": 5.27, "highest_NQR_line_MHz": 1.55}, "O5": {"Vzz_1e21_V_per_m2": 8.61, "asymmetry": 0.33, "isotope": "17O", "quadrupole_coupling_size_MHz": 5.33, "highest_NQR_line_MHz": 1.57}}}, "ground_state": {"method": "r²SCAN+U", "program": "dft", "energy_above_hull_meV_per_atom": 0, "magnetic_order": "antiferromagnetic"}, "notes_on_the_results": {"notes": ["By Löwdin's projections, Mn's d orbitals hold 5.20 electrons, and dxy + dx²−y² − (dxz + dyz)/2 − dz² is +0.02, with z along the axis of Vzz. These counts move charge from anions to cations, so they compare only between sites with like neighbours, and to about 0.03 electron. A positive imbalance makes Vzz more positive, but uneven p orbitals, which aren't counted, often outweigh it."]}, "run_times": {"this_property": ["r²SCAN+U single point with electric field gradients (96 atoms, 24 k-points, spin-polarised): 5.7 min on 16 vCPUs (AMD EPYC).", "r²SCAN+U single point (96 atoms, 24 k-points, spin-polarised): 4.1 min on 32 vCPUs (AMD EPYC).", "Together these used 3.7 vCPU-hours."]}}